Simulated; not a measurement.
{"formula": "La4BiSb2As", "space_group": "P2/m", "property": "optical response and colour of a metal", "method": {"name": "r²SCAN+rVV10", "program": "dft", "known_error": "In our tests on 21 metals, its reflectance near 633 nm missed the measured one by 4 percentage points in the median, but by 19 to 28 in copper, TiN and AuAl₂, and in an earlier test by 38 in VN."}, "notes": ["The spectrum is that of independent particles, without local fields or spin–orbit coupling. The free electrons' damping isn't calculated, but taken as 0.1 eV. The transitions between bands are smeared by 0.1 eV, and their lifetimes, which would smooth peaks and dips, are left out.", "A reflectance is a flat surface's at normal incidence, and the colour is that of its mirror reflection in daylight. They and ε are means over polarisations. The film is free-standing and has that mean ε, and the sunlight is AM1.5G. The sphere is far smaller than the wavelength, and a value for a range is a mean over photon energy. The dip is the lowest clear local minimum from 390 to 750 nm, and its place is only rough.", "r²SCAN+rVV10 misplaces the f levels of La, so the transitions from or to them are unreliable."], "caution": "Some of these results are doubtful; see the notes after them.", "values": {"unscreened_plasma_energy_of_free_electrons_eV": null, "polarisation_of_plasmon_and_onset": "none, as they are those of the mean ε", "lowest_plasmon_eV": null, "interband_onset_eV": null, "reflectance_percent": {"450 nm": 38, "550 nm": 35, "633 nm": 34, "650 nm": 35}, "permittivity_at_633_nm": {"ε1": 8.4, "ε2": 8.6}, "dip_in_reflectance": {"wavelength_nm": 600, "reflectance_percent": 34}, "interband_ε2": {"0.5 eV": 6.8, "0.75 eV": 12, "1 eV": 11, "1.25 eV": 11, "1.5 eV": 11, "2 eV": 8.5, "3 eV": 11, "5 eV": 10}, "colour_CIELAB": {"L*": 66, "a*": 0, "b*": -4, "C*": 4}, "sunlight_absorbed_by_an_opaque_piece_percent": 62, "daylight_through_a_10_nm_film_percent": 42, "width_of_hyperbolic_range_eV": 0.0, "absorption_of_a_small_sphere_in_water_um2_per_um3": {"400 to 700 nm": 11, "700 to 1350 nm": 4.9}, "mean_interband_ε2_from_800_to_2500_nm": 11}, "structure": {"cell": {"a": 7.92, "b": 4.569, "c": 7.931, "beta": 109.42}, "sites": [["La", "2m", 0.2415, 0, 0.739], ["La", "2n", 0.2475, 0.5, 0.2579], ["Bi", "1a", 0, 0, 0], ["Sb", "1e", 0.5, 0.5, 0], ["Sb", "1g", 0.5, 0, 0.5], ["As", "1f", 0, 0.5, 0.5]], "relaxed_in": "r²SCAN+rVV10", "starting_structure": "a calculated one from the Alexandria database"}, "ground_state": {"method": "r²SCAN+rVV10", "program": "dft", "energy_above_hull_meV_per_atom": 26, "magnetic_order": "none"}, "notes_on_the_results": {"notes": ["In this method it is a semimetal, whose few free carriers depend on how the Fermi level is smeared. Their plasma energy comes out about 0.9 eV, which is too rough to count as a value, and the plasmon gets none either.", "Up to 8 eV, the mean ε₂ of the transitions between bands has local peaks of 12 at 0.8 eV, 12 at 3.7 eV and 10 at 5.1 eV. It is already over 1 at 0.3 eV, the lowest energy that is looked at, so no onset is given.", "The absorption of a small sphere of it in water has no strong, clear peak between 0.5 and 5 eV, but rises to 42 μm² per μm³ by 5 eV. The sphere's plasmon needs ε₁ near −3.5 and a small ε₂.", "The remaining notes are on the crystal's structure and ground state.", "Spin–orbit coupling takes the ground state's density of states at the Fermi level from 0.06 to 0.09 per eV per atom."]}, "run_times": {"this_property": ["r²SCAN+rVV10 single point with independent-particle optics (8 atoms, 240 k-points, 120-point k-mesh for the optics, 173 bands, k·p interpolation between the k-points): 42 s on 16 vCPUs (AMD EPYC)."]}}